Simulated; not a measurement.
{"formula": "Cs2Dy2HfS6", "space_group": "C2/m", "property": "refractive index and optical absorption", "method": {"name": "r²SCAN+rVV10 by independent particles, moved to HSE06's gap, without excitons, local fields, phonons or spin–orbit coupling", "program": "our DFT code", "known_error": "We have no test with 4f electrons held in the core, and in our tests on 54 other crystals with direct gaps over 1.2 eV, it missed the refractive index measured below the gap by 3% on average."}, "notes": ["The 4f electrons of Dy are held in the core, so every transition from or to them is missing, and the real crystal can absorb light below these onsets.", "Spin–orbit coupling, which is left out, narrows the band gap by an estimated 0.07 eV, but hardly changes the least direct one.", "The onsets share the error of HSE06's gap. In our tests on six semiconductors with 4f electrons in the core, HSE06's gap was narrower than the measured one, mostly an edge of absorption, by 0.35 eV on average and by up to 0.6.", "Coordinates of k are in the reciprocal axes of the conventional cell.", "The remaining notes are on the crystal's structure and ground state.", "Dy is calculated as trivalent, with its 4f electrons held in the core, so their moment and levels are left out. Its PAW file is pslibrary's, regenerated with an added f projector that was set by agreement with VASP.", "The gap in r²SCAN+rVV10 is usually too narrow, but the 4f levels that are left out, above all Pr's and Tb's, can really lie inside a wide gap, and make the real one narrower still.", "The ground state's values with spin–orbit coupling are our DFT code's without it, plus the changes that VASP finds in r²SCAN, since our DFT code can't add it with our PAW files that hold 4f electrons in the core."], "structure": {"cell": {"a": 6.772, "b": 11.67, "c": 8.485, "beta": 106.02}, "sites": [["Cs", "4g", 0, 0.1698, 0], ["Dy", "4h", 0, 0.3333, 0.5], ["Hf", "2c", 0, 0, 0.5], ["S", "4i", 0.2533, 0, 0.3234], ["S", "8j", 0.2196, 0.1572, 0.6779]], "relaxed_in": "r²SCAN+rVV10", "starting_structure": "a calculated one from the Alexandria database"}, "values": {"refractive_index_at_long_wavelengths": 2.21, "electronic_permittivity": 4.88, "refractive_index_at_589_nm": 2.33, "refractive_index_at_589_nm_by_polarisation": {"perpendicular to the ab plane": 2.22, "along a": 2.38, "along b": 2.38}, "birefringence_at_long_wavelengths": 0.121, "birefringence_at_589_nm": 0.162, "abbe_number": 13, "onset_of_direct_absorption_at_1_per_μm_eV": 3.62, "onset_above_band_gap_eV": 0.71, "onset_of_direct_absorption_at_10_per_μm_eV": 3.81, "direct_absorption_at_589_nm_per_μm": 0, "efficiency_of_an_ideal_solar_cell_0.5_μm_thick_by_direct_absorption_percent": 0.8}, "ground_state": {"method": "r²SCAN+rVV10", "program": "our DFT code", "energy_above_hull_meV_per_atom": 0, "magnetic_order_without_4f_moments": "none"}, "notes_on_the_results": {"notes": ["Every transition is moved up by 0.63 eV, which makes the least direct gap 3.24 eV, as in HSE06. The band gap in HSE06 is 2.91 eV, and without phonons nothing is absorbed between the two.", "The transition across r²SCAN+rVV10's least direct gap, at the zone-boundary point k = (0, 1, 0), is forbidden or nearly so: its Kane energy 2|p|²/m is under 0.01 eV. The first transition at that point whose mean Kane energy is 1 eV or more lies 0.46 eV higher.", "Direct absorption that is under 1 per μm, but can still matter in a thick piece, begins at the least direct gap of 3.24 eV.", "The polarisations' onsets lie close together: their spread, from where one reaches 1 per μm to where all do, is 0.07 eV.", "Up to 10 eV, the mean ε₂, smoothed by 0.1 eV, has peaks of 9.3 at 4.1 eV, 4.0 at 5.3 eV and 7.0 at 7.3 eV.", "Sunlight (AM1.5G) offers 2.4 mA/cm² above the band gap of 2.91 eV, of which a film 500 nm thick on a mirror, with no reflection at its front, absorbs 0.3 by direct transitions. With only the radiative loss of a perfect absorber with that gap, a film's efficiency would be 0.8%. With so indirect a gap a real film also absorbs with a phonon's help, as silicon does, and could be far more efficient."]}, "run_times": {"this_property": ["Our DFT code, HSE06 single point with band energies (11 atoms, 30 k-points, bands at 5 k-points): 3.1 min on 16 vCPUs (Intel Xeon).", "Our DFT code, r²SCAN+rVV10 single point with independent-particle optics (11 atoms, 63 k-points, 123 bands, k·p interpolation between the k-points): 3.3 min on 4 vCPUs (Intel Xeon).", "Our DFT code, r²SCAN+rVV10 single point with independent-particle optics (11 atoms, 63 k-points, 1 k-point for the optics, 40 empty bands): 87 s on 4 vCPUs (Intel Xeon).", "Together these used 69 vCPU-minutes."]}}